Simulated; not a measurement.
{"formula": "Ge3Si", "space_group": "P-4m2", "property": "band gap under pressure", "method": {"name": "r²SCAN, from cells of slightly less and more volume with the shape and atoms relaxed, at 0 K", "program": "dft", "known_error": "In our tests of r²SCAN on nine mostly stiff crystals without moments, the gap's dE/d ln V was on average 1.0 eV from the measured one and its dE/dP 7 meV per GPa, though a soft crystal's error per GPa can be many times that."}, "caution": "Some of these results are doubtful; see the notes after them.", "structure": {"cell": {"a": 3.967, "c": 5.604}, "sites": [["Ge", "1a", 0, 0, 0], ["Ge", "2g", 0, 0.5, 0.2557], ["Si", "1c", 0.5, 0.5, 0.5]], "relaxed_in": "r²SCAN", "starting_structure": "an ordered model of a disordered alloy, made by putting other elements into a structure from the Materials Project or the Crystallography Open Database and relaxing it with the learned potential PET-OMat"}, "values": {"gap_slope_with_pressure_meV_per_GPa": 42.8, "gap_slope_with_log_volume_eV": -3.34, "least_direct_gap_slope_with_log_volume_eV": null, "hydrostatic_bulk_modulus_GPa": 78.0}, "ground_state": {"method": "r²SCAN", "program": "dft", "energy_above_hull_meV_per_atom": 8, "band_gap_eV": 0.56, "magnetic_order": "none"}, "notes_on_the_results": {"notes": ["With 2% less and more volume (steps of 0.02 in ln V), and the shape and atoms relaxed, the pressure changes by +1.63 and −1.49 GPa, which is a bulk modulus of 78.0 GPa. Each 1% of volume changes a by 0.34% and c by 0.33%.", "The r²SCAN gap changes by +67 meV when squeezed and by −66 meV when stretched, so dE/d ln V is −3.34 eV and dE/dP is 42.8 meV per GPa.", "The least direct gap changes by −14 meV when squeezed and by +5 meV when stretched. Those make no single slope. The squeezed side alone gives a dE/d ln V of 0.72 eV and the stretched side 0.26, and neither counts as a result.", "The remaining notes are on the crystal's structure and ground state.", "At its size, the gap in r²SCAN is typically 20 to 40% too narrow, by our tests, and can be under half the real one."]}, "run_times": {"this_property": ["r²SCAN relaxation in a fixed cell, 5 runs (4 atoms, 490 k-points): from 7 s (1 step) to 11 s (3 steps) on 4 vCPUs (AMD EPYC), summing to 46 s.", "r²SCAN single point with band energies, 3 runs (4 atoms, 256 k-points): from 6 s (bands at 50 k-points) to 6 s (bands at 45 k-points) on 4 vCPUs (AMD EPYC), summing to 18 s.", "Together these used 4.3 vCPU-minutes."]}}